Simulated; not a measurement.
{"formula": "YTeS", "space_group": "Immm", "property": "electric field gradients and quadrupole couplings", "method": {"name": "r²SCAN+rVV10", "program": "dft", "known_error": "In our tests on 74 crystals, 83 quadrupole couplings of various elements lay typically 10% from the measured ones, and within 25% four times in five, though small ones can be far off."}, "notes": ["The gradients are for atoms at rest. Vzz is the tensor's principal value of largest size. A coupling is the size of eQVzz/h, for the isotope's tabulated quadrupole moment Q (Stone, IAEA, INDC(NDS)-0833, 2021).", "Spin–orbit coupling is left out, which can move the gradients at and beside Te. In our tests it moved some heavy elements' by next to nothing, and Bi's in Bi₂Se₃ by over half."], "caution": "Some of these results are doubtful; see the notes after them.", "values": {"sites": {"Y": {"Vzz_1e21_V_per_m2": -3.09, "asymmetry": 0.17}, "Te": {"Vzz_1e21_V_per_m2": 63.9, "asymmetry": 0.22}, "S": {"Vzz_1e21_V_per_m2": 2.07, "asymmetry": 0.75, "Vzz_axis": "along b", "isotope": "33S", "quadrupole_coupling_size_MHz": 3.48, "highest_NQR_line_MHz": 1.9}}}, "structure": {"cell": {"a": 4.083, "b": 5.659, "c": 13.545}, "sites": [["Y", "4i", 0, 0, 0.3392], ["Te", "4g", 0, 0.2463, 0], ["S", "4j", 0.5, 0, 0.2134]], "relaxed_in": "r²SCAN+rVV10", "starting_structure": "a calculated one from the Alexandria database"}, "ground_state": {"method": "r²SCAN+rVV10", "program": "dft", "energy_above_hull_meV_per_atom": 46, "magnetic_order": "none"}, "notes_on_the_results": {"notes": ["By Löwdin's projections, S's p orbital along the axis of Vzz holds 1.59 electrons, and the two across it 1.61 each on average. These counts move charge from anions to cations, so they compare only between sites with like neighbours, and to about 0.03 electron. In our tests an imbalance of under 0.2 electron followed the gradient poorly.", "At Y and Te, a coarser mesh of k-points may change the gradient by up to a quarter, or by 0.04 × 10²¹ V/m² where it is small."]}, "run_times": {"this_property": ["r²SCAN+rVV10 single point with electric field gradients, 2 runs (6 atoms): 9 s (1,296 k-points) and 15 s (2,560 k-points) on 16 vCPUs (AMD EPYC).", "r²SCAN+rVV10 single point (6 atoms, 560 k-points): 23 s on 4 vCPUs (AMD EPYC).", "Together these used 7.9 vCPU-minutes."]}}